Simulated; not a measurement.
{"material": "amorphous Hf₅₉Bi₁₄Ba₆Te₂₁ oxide", "family": "optical oxide films and glasses", "design": {"base": "Hf", "second": "Ba", "second_percent": 6, "third": "Te", "third_percent": 21, "fourth": "Bi", "fourth_percent": 14}, "nominal_atomic_percent": {"Ba": 2.09, "Bi": 4.88, "Hf": 20.56, "O": 65.16, "Te": 7.32}, "method": "One cell of this glass, which learned potentials quenched from the melt and DFT then relaxed. One cell's values scatter about the glass's. Springs kept the hot anions from pairing. So fast a quench leaves more disorder than a real glass has, and the composition may really crystallise or unmix. VASP then calculated the cells in r²SCAN+rVV10 at one k-point, without spin. A cell counts as relaxed if no force is over 0.15 eV/Å. A learned potential proposes how the ions follow a strain or a field, and directions in which it slides are pinned. That can leave one cell's modulus a fifth too high. The moduli are Voigt's averages, an upper bound. Neighbours are counted within 1.32 times the cation's usual distance to its three nearest anions, and their means are over the cations. The mean bond length averages each kind of bond's median. The formation energy is from the elements' crystals and molecules, whose runs had their own cutoff and k-meshes, with no correction. The electrons' responses are plain r²SCAN's. The spectrum is of independent electrons on a finer mesh, with the empty bands raised by HSE06's shift. Tauc's line is fitted where α is 30,000 to 200,000 per cm, and no gap is given where it ends well below the cells' lowest transitions. The index is at 633 nm, from ε∞ in a finite field, with that spectrum's dispersion.", "check_against_measurements": {"summary": "Against measurements on dense films and bulk glasses of oxides and oxynitrides, this method's mean error, and its root-mean-square error in a change, were: density 1% low and 5% (45 cases); Young's modulus 18% low and 21% (29 cases); index 1% high and 3% (34 cases); dielectric constant κ 3% low and 37% (76 cases); Tauc gap 13% low and 23% (31 cases, and 1 with no value). Over amorphous materials of all sorts, they were 1% high and 2% for 50 bond lengths, and 1% high and 13% for 53 coordination numbers. No formation energy or thermal conductivity was compared.", "properties": {"density": {"bar": "met", "least_change_taken_as_resolved": "12%"}, "Young's modulus": {"bar": "missed, with an error in a change of 21% (23% among films), against a bar of 11% and 64% for predicting no change", "least_change_taken_as_resolved": "26%"}, "refractive index": {"bar": "missed, with an error in a change of 4.1% among films, against a bar of 3.5% and 19% for predicting no change", "least_change_taken_as_resolved": "7%"}, "dielectric constant κ": {"bar": "missed, with an error in a change of 37% (45% among films), against a bar of 15% and 90% for predicting no change", "least_change_taken_as_resolved": "57%"}, "Tauc gap": {"bar": "missed, with an error in a change of 23%, against a bar of 9% and 39% for predicting no change", "least_change_taken_as_resolved": "26%"}, "mean bond length": {"bar": "missed, with an error in a change of 2.7% among films, against a bar of 2% and 22% for predicting no change", "least_change_taken_as_resolved": "4%"}, "mean coordination number": {"bar": "missed, with an error in a change of 13% (15% among films), against a bar of 10% and 69% for predicting no change", "least_change_taken_as_resolved": "17%"}}}, "atoms_in_the_cell": {"Ba": 2, "Bi": 6, "Hf": 20, "O": 65, "Te": 7}, "density_g_per_cm3": 7.812, "youngs_modulus_gpa": 77.517, "mean_coordination": 5.886, "mean_bond_length_angstrom": 2.192, "formation_energy_ev_per_atom": -2.79, "static_dielectric_constant": 17.169, "refractive_index": 2.103, "tauc_gap_ev": 3.791, "bulk_modulus_gpa": 51.903, "shear_modulus_gpa": 30.98, "electronic_dielectric_constant": 4.238, "hse06_gap_between_levels_at_gamma_ev": 3.919, "failures": [], "structure_from_the_learned_potential": {"cubic_cell_side_angstrom": 11.459, "positions_angstrom": {"Ba": [[6.231, 9.248, 11.301], [8.736, 11.248, 5.569]], "Bi": [[7.07, 3.507, 8.085], [4.05, 6.007, 2.076], [5.753, 8.503, 6.015], [1.732, 9.205, 5.849], [0.611, 2.837, 9.743], [8.996, 11.413, 10.009]], "Hf": [[3.048, 1.281, 0.626], [5.973, 1.774, 10.849], [5.194, 1.076, 5.33], [4.111, 7.682, 8.679], [3.243, 10.716, 9.091], [9.758, 8.101, 0.557], [1.874, 0.466, 3.662], [7.34, 7.657, 2.909], [10.764, 2.888, 5.375], [4.131, 9.665, 3.326], [1.157, 3.4, 2.338], [6.792, 0.579, 2.113], [4.454, 4.73, 6.0], [9.779, 5.094, 3.136], [0.898, 5.714, 5.488], [9.559, 5.739, 9.867], [6.546, 5.746, 10.976], [10.567, 8.364, 3.846], [6.19, 11.403, 8.063], [3.961, 4.246, 9.802]], "O": [[3.635, 9.118, 10.624], [9.115, 3.629, 4.425], [9.793, 6.99, 2.493], [6.619, 4.382, 5.888], [4.905, 4.155, 7.991], [3.987, 2.418, 10.68], [7.79, 5.817, 3.803], [6.083, 10.696, 6.01], [10.741, 3.888, 1.66], [5.565, 7.035, 9.887], [8.77, 0.629, 2.781], [6.427, 1.475, 3.87], [2.271, 11.235, 10.86], [7.195, 1.489, 9.254], [2.37, 3.409, 8.881], [10.512, 10.442, 3.844], [11.085, 9.05, 1.875], [5.607, 8.13, 3.799], [6.109, 3.786, 10.213], [3.916, 0.466, 7.284], [7.731, 5.474, 9.111], [0.163, 4.169, 6.546], [1.433, 2.66, 0.255], [5.036, 1.033, 1.065], [5.123, 4.97, 3.98], [4.524, 5.18, 0.122], [7.432, 0.062, 0.047], [10.433, 8.875, 6.156], [5.863, 10.337, 2.473], [5.084, 9.464, 8.245], [3.072, 10.831, 1.705], [0.181, 4.68, 3.833], [0.702, 2.155, 4.107], [10.153, 6.356, 5.226], [4.559, 6.715, 7.0], [1.669, 0.257, 5.755], [10.151, 6.827, 8.157], [2.836, 6.142, 9.444], [2.678, 1.982, 2.46], [1.698, 0.615, 8.53], [2.27, 4.888, 1.978], [3.89, 0.122, 4.112], [0.469, 0.492, 2.053], [8.527, 8.399, 4.487], [10.903, 6.865, 10.961], [2.738, 5.211, 5.244], [3.504, 8.366, 1.768], [7.89, 10.473, 8.478], [6.335, 6.715, 1.367], [8.171, 8.916, 1.64], [6.499, 1.553, 6.839], [5.034, 0.097, 9.776], [3.816, 8.991, 5.331], [8.37, 6.746, 11.194], [7.153, 2.449, 0.945], [0.856, 7.585, 4.511], [4.087, 2.719, 5.679], [9.368, 3.787, 10.581], [2.52, 9.013, 8.303], [0.15, 4.999, 9.367], [8.386, 4.479, 1.666], [1.325, 6.754, 7.194], [9.551, 9.528, 10.689], [1.947, 9.905, 3.785], [10.122, 1.56, 6.541]], "Te": [[0.954, 6.745, 9.046], [9.116, 2.948, 0.822], [9.249, 7.45, 6.512], [2.349, 9.444, 0.564], [10.281, 11.018, 2.015], [6.905, 4.121, 4.018], [2.331, 1.575, 6.991]]}}, "structure_relaxed_by_dft": {"cubic_cell_side_angstrom": 11.433, "positions_angstrom": {"Ba": [[6.294, 9.199, 11.221], [8.695, 11.227, 5.531]], "Bi": [[7.093, 3.479, 8.049], [4.037, 6.002, 2.089], [5.733, 8.458, 6.02], [1.704, 9.198, 5.888], [0.613, 2.836, 9.693], [9.005, 11.39, 9.936]], "Hf": [[3.04, 1.282, 0.634], [5.963, 1.75, 10.825], [5.18, 1.053, 5.321], [4.111, 7.664, 8.688], [3.242, 10.72, 9.071], [9.754, 8.087, 0.554], [1.868, 0.463, 3.676], [7.318, 7.679, 2.902], [10.693, 2.905, 5.342], [4.105, 9.624, 3.328], [1.15, 3.377, 2.353], [6.777, 0.553, 2.111], [4.437, 4.714, 6.001], [9.717, 5.072, 3.068], [0.864, 5.704, 5.494], [9.553, 5.744, 9.839], [6.56, 5.701, 10.988], [10.542, 8.36, 3.846], [6.194, 11.369, 8.04], [3.977, 4.232, 9.777]], "O": [[3.664, 9.108, 10.602], [9.033, 3.616, 4.357], [9.742, 6.988, 2.499], [6.601, 4.346, 5.834], [4.93, 4.119, 7.968], [3.976, 2.388, 10.631], [7.744, 5.792, 3.748], [6.05, 10.669, 5.993], [10.67, 3.747, 1.702], [5.536, 6.968, 9.89], [8.762, 0.615, 2.764], [6.43, 1.46, 3.874], [2.275, 11.197, 10.845], [7.208, 1.466, 9.233], [2.39, 3.437, 8.83], [10.491, 10.434, 3.822], [11.068, 9.039, 1.877], [5.568, 8.097, 3.804], [6.116, 3.748, 10.179], [3.912, 0.48, 7.294], [7.717, 5.452, 9.126], [0.08, 4.183, 6.542], [1.434, 2.651, 0.253], [5.022, 1.019, 1.07], [5.079, 4.952, 3.978], [4.551, 5.109, 0.156], [7.433, 0.083, 0.04], [10.398, 8.89, 6.149], [5.847, 10.273, 2.445], [5.11, 9.422, 8.229], [3.035, 10.803, 1.713], [0.13, 4.681, 3.82], [0.717, 2.168, 4.147], [10.095, 6.369, 5.251], [4.554, 6.676, 7.0], [1.706, 0.249, 5.771], [10.123, 6.859, 8.158], [2.834, 6.143, 9.448], [2.677, 1.979, 2.473], [1.709, 0.665, 8.536], [2.223, 4.901, 1.978], [3.892, 0.11, 4.087], [0.457, 0.551, 2.086], [8.484, 8.399, 4.502], [10.906, 6.807, 10.99], [2.703, 5.157, 5.264], [3.485, 8.349, 1.755], [7.912, 10.432, 8.382], [6.317, 6.732, 1.371], [8.179, 8.934, 1.649], [6.487, 1.552, 6.823], [5.048, 0.081, 9.757], [3.787, 8.968, 5.337], [8.344, 6.791, 11.144], [7.125, 2.452, 0.979], [0.835, 7.567, 4.516], [4.039, 2.679, 5.706], [9.438, 3.75, 10.487], [2.532, 9.014, 8.283], [0.162, 5.017, 9.318], [8.393, 4.54, 1.478], [1.326, 6.743, 7.197], [9.529, 9.489, 10.636], [1.925, 9.878, 3.793], [10.081, 1.57, 6.531]], "Te": [[0.962, 6.753, 9.048], [9.082, 2.93, 0.747], [9.215, 7.48, 6.523], [2.356, 9.417, 0.549], [10.272, 11.011, 1.993], [6.856, 4.107, 3.969], [2.337, 1.604, 6.973]]}}, "run_times": ["melt and quench on the learned potential PET-MAD-S 1.6 (with VASP's single points, to correct its pressure), 6 runs (98 to 103 atoms): 7,524 to 14,434 s each on 4 vCPUs (AMD EPYC).", "r²SCAN+rVV10 relaxation in VASP, 6 runs (98 to 103 atoms): 389 to 810 s each on 16 vCPUs (AMD EPYC, Intel Xeon).", "r²SCAN response to a field in VASP, 4 runs (98 to 101 atoms): 1,085 to 3,189 s each on 16 vCPUs (AMD EPYC, Intel Xeon).", "r²SCAN+rVV10 force constants in VASP, 4 runs (98 to 101 atoms): 500 to 925 s each on 16 vCPUs (AMD EPYC, Intel Xeon).", "r²SCAN+rVV10 elastic constants in VASP, 6 runs (98 to 103 atoms): 1,249 to 3,059 s each on 16 vCPUs (AMD EPYC, Intel Xeon).", "HSE06 levels in VASP, 4 runs (98 to 101 atoms): 315 to 520 s each on 16 vCPUs (AMD EPYC, Intel Xeon).", "r²SCAN optical spectrum in VASP, 4 runs (98 to 101 atoms): 903 to 1,223 s each on 16 vCPUs (AMD EPYC).", "r²SCAN response to a field in VASP (again, by damped steps, as the Born charges had missed their sum rule), 2 runs (100 atoms): 2,678 to 3,795 s each on 16 vCPUs (AMD EPYC)."]}